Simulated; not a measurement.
{"formula": "Mg2SiO4", "space_group": "P-3m1", "property": "point defect", "of": {"defect": "interstitial H"}, "method": {"name": "HSE06 supercell at one k-point, with the atoms held where r²SCAN left them after a search in PBEsol, and corrected for its size", "program": "VASP 6.6.1, with our DFT code for the band gap and the permittivities, and pydefect 0.10.1 for the correction", "known_error": "Hydrogen's levels were 0.09 eV from measured ones on average in eight semiconductors, though in wide gaps it came out deep where a shallow state is also seen."}, "notes": ["Charges from +1 to −1 were calculated, in a supercell of 84 atoms whose images lie 9.6 Å apart. There, at one mean-value k-point, away from Γ, VASP relaxed twelve defect structures with PBEsol, and then, with r²SCAN, the best at each charge that the defect held. A relaxation stops, often at its first step in the second functional, once it is predicted to gain under 4 meV more in the first or 8 meV in the second, and that gain is counted. One that runs out of steps may have up to 50 meV left. The size correction (after Kumagai and Oba) uses a static permittivity of 6.7 to 7.9 by axis.", "Only its likeliest places were calculated, so a lower one may have been missed. Only the nearest neighbours are listed, so longer bonds may be left out.", "The remaining notes are on the crystal's structure and ground state.", "A real form can lie above another if it is made at high pressure or temperature. DFT can also misrank two forms, as r²SCAN puts rutile above anatase, and hcp Co above bcc.", "The gap in r²SCAN is typically 20 to 30% too narrow, by our tests."], "caution": "Some of these results are doubtful; see the notes after them.", "values": {"host_band_gap_eV": 6.67, "stable_charges": [1, -1], "transition_levels": [{"charges": "+1/-1", "above_valence_band_eV": 4.79, "below_conduction_band_eV": 1.88}]}, "structure": {"cell": {"a": 5.939, "c": 4.777}, "sites": [["Mg", "1a", 0, 0, 0], ["Mg", "3f", 0.5, 0, 0.5], ["Si", "2d", "1/3", "2/3", 0.073], ["O", "2d", "1/3", "2/3", 0.735], ["O", "6i", 0.1884, 0.8116, 0.2232]], "relaxed_in": "r²SCAN", "starting_structure": "a calculated one from the Materials Project"}, "ground_state": {"method": "r²SCAN", "program": "our DFT code", "energy_above_hull_meV_per_atom": 66, "magnetic_order": "none"}, "notes_on_the_results": {"notes": ["VASP then ran HSE06 on three of the defect's structures and on the perfect cell, with the atoms held. Those are the states that were stable in r²SCAN or might become so, and the hybrid hasn't tested any other charge. The valence-band top is the perfect cell's highest level, moved by r²SCAN's step from its k-point to the true top, and the gap of 6.7 eV is HSE06's by our DFT code.", "As the Fermi level rises through the gap, the defect's charge goes from +1 to −1. (+1/−1) lies 4.79 eV above the valence-band top and 1.88 eV below the conduction-band bottom. It takes more than one electron at once (negative U), and there the charge 0 lies 1.26 eV higher.", "Counting from the valence-band top, the study from r²SCAN's energies, in the same gap, has (+1/−1) at 4.74 eV.", "At a charge of +1, it has 1 O at 1.08 Å. At a charge of −1, it has 2 Si at 1.57 Å.", "HSE06 often makes so wide a gap too narrow, by a few tenths of an eV or, in the widest, by over 2 eV, so levels may lie further from one edge or both than is given, and one just inside the true gap may be missed.", "The remaining notes are on the crystal's structure and ground state.", "The crystal lies 66 meV per atom above another structure of this formula, a measured one (COD 9014297) in space group Pnma."]}, "run_times": {"this_property": ["Our DFT code, r²SCAN single point (14 atoms, 80 k-points): 6 s on 4 vCPUs (AMD EPYC).", "Our DFT code, HSE06 single point (14 atoms, 48 k-points): 13 s on 16 vCPUs (AMD EPYC).", "Our DFT code, r²SCAN single point with band energies (14 atoms, 150 k-points, bands at 4 k-points): 9 s on 4 vCPUs (AMD EPYC).", "Our DFT code, r²SCAN DFPT Γ-point phonons, permittivity and Born charges with their ground state (14 atoms, 80 k-points, further k-points of its own for the field's response): 19 s on 16 vCPUs (AMD EPYC).", "pydefect, finite-size charge corrections, 14 runs: 2 to 4 s each on 4 vCPUs, summing to 40 s.", "Its runs, timed or not, include those on the perfect crystal, and the semilocal search for the defect's structures."]}}